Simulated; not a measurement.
{"formula": "Pt2InBi2", "space_group": "P2_1/m", "property": "plasma frequency and Fermi velocity", "method": {"name": "r²SCAN", "program": "The DFT code and BoltzTraP2 26.3.1", "known_error": "In our tests on 28 metals, its plasma frequencies missed the measured ones by 13% in the median and were mostly too high, most of all in the magnets Fe and FeSn, at 1.7 and 2.6 times the measured."}, "notes": ["BoltzTraP2 interpolated the bands from 1683 irreducible k-points. The sums over the Fermi surface are at 300 K, without spin–orbit coupling. The plasma frequency is Drude's, unscreened. All electrons are taken to have one mean free path λ, which isn't calculated. Correlations that make electrons heavier are left out."], "caution": "The crystal's structure or ground state is in some doubt; see the notes after the results.", "structure": {"cell": {"a": 6.931, "b": 4.049, "c": 9.048, "beta": 99}, "sites": [["Pt", "2e", 0.2777, 0.25, 0.506], ["Pt", "2e", 0.1587, 0.25, 0.1875], ["In", "2e", 0.9536, 0.25, 0.6393], ["Bi", "2e", 0.5582, 0.25, 0.3082], ["Bi", "2e", 0.7959, 0.25, 0.0151]], "relaxed_in": "r²SCAN", "starting_structure": "a calculated one from the Alexandria database"}, "values": {"plasma_frequency_eV": 3.96, "rms_fermi_velocity_1e5_m_per_s": 6.47, "resistivity_times_mean_free_path_1e-16_ohm_m2": 21.2, "lowest_plasma_frequency_eV": 3.08, "highest_plasma_frequency_eV": 4.88, "resistivity_times_mean_free_path_along_best_axis_1e-16_ohm_m2": 13.9, "resistivity_times_mean_free_path_along_worst_axis_1e-16_ohm_m2": 35.8}, "ground_state": {"method": "r²SCAN", "program": "dft", "energy_above_hull_meV_per_atom": 69, "magnetic_order": "none"}, "notes_on_the_results": {"notes": ["The plasma frequency is 4.88 eV along b, 3.71 at 13° from c and 3.08 at 13° from the normal to the bc plane, with a root mean square of 3.96. On their own k-mesh, these sums have 0.36 states per eV and atom at the Fermi level.", "The resistivity times λ is 13.9 × 10⁻¹⁶ Ω m² along b, 24.1 at 15° from c and 35.8 at 15° from the normal to the bc plane, with a harmonic mean of 21.2.", "The remaining notes are on the crystal's structure and ground state.", "The crystal's relaxation moved far from the starting structure."]}, "run_times": {"this_property": ["r²SCAN single point with band energies, 8 runs (10 atoms, 180 k-points): from 16 s (bands at 632 k-points) to 46 s (bands at 842 k-points) on 16 vCPUs, summing to 3.8 min.", "BoltzTraP2, band interpolation and Boltzmann transport, 4 runs (10 atoms, 7 bands): from 4 s (88 irreducible k-points) to 12 s (1,683 irreducible k-points) on 4 vCPUs (Intel Xeon), summing to 25 s.", "Together these used 62 vCPU-minutes."]}}